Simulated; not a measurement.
{"formula": "TbErCu2O4", "space_group": "P-3m1", "property": "band gap", "method": {"name": "HSE06, without phonons or spin–orbit coupling", "program": "our DFT code", "known_error": "In our tests on 80 compounds of Cu or Ag, HSE06 missed the measured gap by 0.35 eV on average, and was usually too narrow."}, "notes": ["Real 4f levels can lie within the gap, and absorb light below it.", "The remaining notes are on the crystal's structure and ground state.", "Tb and Er are calculated as trivalent, with their 4f electrons held in the core, so those moments and levels are left out. Their PAW files are pslibrary's, regenerated with an added f projector that was set by agreement with VASP."], "structure": {"cell": {"a": 3.517, "c": 11.333}, "sites": [["Tb", "1a", 0, 0, 0], ["Er", "1b", 0, 0, 0.5], ["Cu", "2d", "1/3", "2/3", 0.2521], ["O", "2d", "1/3", "2/3", 0.0925], ["O", "2d", "1/3", "2/3", 0.4117]], "relaxed_in": "r²SCAN", "starting_structure": "a calculated one from the Open Quantum Materials Database"}, "values": {"band_gap_eV": 3.94, "gap_type": "indirect", "valence_top_at": "H", "conduction_bottom_at": "M", "least_direct_gap_eV": 4.04, "least_direct_gap_at": "M"}, "ground_state": {"method": "r²SCAN", "program": "our DFT code", "energy_above_hull_meV_per_atom": 28, "band_gap_eV": 2.96, "magnetic_order_without_4f_moments": "none"}, "notes_on_the_results": {"notes": ["The remaining notes are on the crystal's structure and ground state.", "r²SCAN binds monovalent Cu in oxides too weakly against divalent Cu and the metal, by about 0.1 eV for each Cu atom in our test against measurement. So it makes Cu₂O unstable against CuO and Cu, though the real one is stable. Tb's filled 4f level can really lie above the anions' bands, and narrow the gap greatly. Tb₂O₃'s measured optical gap is 3.8 eV (quoted by Gillen et al., arXiv:1208.0503), while in our test HSE06 gave 5.1 with Tb's 4f shell frozen."]}, "run_times": {"this_property": ["Our DFT code, HSE06 single point with band energies (8 atoms, 98 k-points, bands at 4 k-points): 81 s on 16 vCPUs (Intel Xeon)."]}}